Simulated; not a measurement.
{"material": "amorphous Co₇₅Si₁₅Nb₁₀", "nominal_atomic_percent": {"Co": 75.0, "Nb": 10.0, "Si": 15.0}, "how_its_cells_were_made": "The learned potential PET-OMat-S 1.0 cooled 4 melts of about 100 atoms (starting temperature 2000 to 2300 K) at 22 to 77 K/ps, with its pressure corrected to DFT's, to 45% of their starting temperature, and then to 300 K in a few ps. VASP, in r²SCAN at one k-point, with collinear spin from a ferromagnetic start, then relaxed each glass's atoms and volume at 0 K. So fast a quench leaves more disorder than a real glass has, and the composition may really crystallise or unmix.", "cell": "Number 1 of 4. One cell's values scatter about the glass's.", "atoms_in_the_cell": {"Co": 74, "Nb": 10, "Si": 15}, "structure": {"method": "A learned potential's quench, relaxed in r²SCAN by VASP.", "cubic_cell_side_angstrom": 10.478, "positions_angstrom": {"Co": [[0.41, 7.18, 4.67], [8.18, 9.43, 8.32], [1.91, 9.13, 4.36], [5.9, 8.38, 8.84], [7.46, 5.24, 0.39], [4.88, 3.71, 8.19], [2.06, 5.35, 5.89], [8.16, 1.61, 8.21], [7.01, 0.85, 1.57], [1.59, 1.89, 7.47], [4.55, 4.41, 2.7], [4.18, 7.74, 0.25], [9.92, 7.75, 8.44], [10.34, 0.21, 1.81], [1.11, 4.22, 9.57], [4.51, 1.88, 1.37], [8.93, 2.12, 2.11], [5.85, 6.03, 9.12], [10.17, 2.46, 8.77], [8.24, 0.25, 6.11], [4.96, 7.12, 2.77], [10.05, 9.05, 10.38], [1.54, 8.72, 9.02], [1.21, 2.74, 5.2], [5.11, 2.76, 4.37], [3.53, 7.76, 8.53], [6.59, 7.65, 0.93], [6.0, 1.79, 9.63], [2.6, 3.88, 7.9], [10.23, 10.39, 8.0], [3.05, 8.45, 2.13], [3.05, 2.45, 3.33], [0.45, 4.08, 7.11], [8.4, 9.11, 1.56], [5.29, 7.28, 6.84], [6.82, 4.42, 4.52], [0.6, 8.17, 2.31], [0.15, 2.34, 0.48], [4.24, 1.5, 7.61], [1.54, 6.3, 8.1], [5.26, 3.76, 0.06], [8.9, 7.39, 3.37], [4.44, 9.48, 7.09], [9.56, 1.16, 4.18], [8.9, 0.65, 10.33], [2.07, 1.35, 1.27], [5.71, 0.42, 5.53], [9.96, 4.46, 0.85], [0.49, 3.14, 2.86], [2.95, 6.11, 1.75], [8.81, 4.87, 2.78], [3.25, 2.39, 9.68], [6.21, 0.22, 7.99], [10.46, 4.78, 4.73], [2.88, 7.61, 6.15], [3.58, 3.31, 5.92], [8.17, 2.93, 0.0], [10.16, 6.26, 6.65], [9.2, 6.83, 1.07], [0.85, 8.47, 6.67], [1.27, 0.7, 9.6], [3.24, 0.05, 2.7], [6.68, 7.17, 4.84], [6.24, 5.12, 6.77], [8.58, 4.21, 6.71], [7.29, 1.67, 4.05], [3.45, 5.32, 9.71], [2.56, 6.9, 3.86], [0.65, 0.21, 5.82], [5.33, 9.54, 1.71], [10.05, 9.42, 4.0], [9.05, 8.46, 5.95], [0.54, 5.8, 2.57], [7.75, 6.88, 7.33]], "Nb": [[4.56, 5.65, 4.83], [7.39, 9.51, 3.81], [9.38, 5.28, 9.01], [4.53, 8.78, 4.49], [3.99, 10.31, 9.95], [1.24, 6.7, 0.12], [6.57, 2.5, 6.45], [6.69, 3.34, 2.14], [2.43, 3.86, 1.17], [3.26, 0.82, 5.35]], "Si": [[1.7, 9.51, 0.71], [5.3, 0.73, 3.29], [6.8, 9.9, 10.29], [6.71, 8.96, 6.39], [1.27, 0.91, 3.57], [3.86, 5.7, 7.44], [7.1, 3.94, 8.73], [2.25, 4.55, 3.77], [6.99, 6.15, 2.75], [9.72, 2.01, 6.46], [2.36, 10.2, 7.58], [8.81, 3.3, 4.4], [5.13, 5.77, 0.93], [8.51, 5.94, 5.11], [7.96, 7.44, 9.65]]}}, "density": {"method": "The volume that VASP's r²SCAN gave after the learned potential's quench.", "known_error": "Against 31 measured amorphous metals it was 3% high on average, and its root-mean-square error in a change was 9%.", "g_per_cm3": 8.24}}